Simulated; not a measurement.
{"formula": "NdCu3Fe4O12", "space_group": "Im-3", "property": "electronic permittivity and Born charges", "method": {"name": "HSE06 perturbation theory, with the ions held, on the structure from r²SCAN+U (U = 2.5 eV on Fe), in its magnetic order", "program": "our DFT code", "known_error": "In our tests of HSE06 on 15 magnetic insulators, beside four in which it gave no value or didn't finish, the electronic permittivity was typically 6% from the measured one, and no crystal's mean error was much over 10%, except in two compounds of Eu, whose values were 20 and 51% too high, but no tested crystal had 4f in the core."}, "notes": ["The indices and the reflectance, at normal incidence, hold well below the gap and above the vibrations, and the polarisability is by Clausius and Mossotti's relation.", "Tensors have x along a and y in the plane of a and b, and a Born tensor is that of the atom at its site's listed position, with a row for each direction of the field.", "The structure's stability wasn't tested in HSE06.", "The remaining notes are on the crystal's structure and ground state.", "The measured crystal that matches it was made under high pressure, and may be only metastable at normal pressure.", "Nd is calculated as trivalent, with its 4f electrons held in the core, so their moment and levels are left out. Its PAW file is pslibrary's, regenerated with an added f projector that was set by agreement with VASP.", "In our tests on oxides, the gap in r²SCAN with a U missed measured ones by 0.5 eV on average, and was about as often too wide as too narrow.", "r²SCAN+U can choose the wrong magnetic order, or give one to a crystal that really has none."], "caution": "Some of these results are doubtful; see the notes after them.", "values": {"electronic_permittivity": 7.64, "refractive_index": 2.76, "principal_refractive_indices": [2.763, 2.763, 2.763], "birefringence": 0.0, "reflectance_below_the_gap": 0.22, "electronic_polarisability_Å3_per_formula_unit": 33.3, "electronic_permittivity_tensor": [[7.64, 0, 0], [0, 7.64, 0], [0, 0, 7.64]], "born_charges_e": [{"site": "Nd", "mean": 4.37}, {"site": "Cu", "mean": 2.28, "tensor": [[3.61, 0, 0], [0, 1.38, 0], [0, 0, 1.84]]}, {"site": "Fe", "mean": 4.49, "tensor": [[4.49, -0.88, 0.34], [0.34, 4.49, -0.88], [-0.88, 0.34, 4.49]]}, {"site": "O", "mean": -2.43, "tensor": [[-3.06, 0, 0], [0, -1.79, 0.73], [0, 0.9, -2.44]]}]}, "structure": {"cell": {"a": 7.401}, "sites": [["Nd", "2a", 0, 0, 0], ["Cu", "6b", 0, 0.5, 0.5], ["Fe", "8c", 0.25, 0.25, 0.25], ["O", "24g", 0, 0.1664, 0.3112]], "relaxed_in": "r²SCAN+U (U = 2.5 eV on Fe)", "starting_structure": "a measured one from the Crystallography Open Database"}, "ground_state": {"method": "r²SCAN+U", "program": "our DFT code", "energy_above_hull_meV_per_atom": 0, "magnetic_order_without_4f_moments": "antiferromagnetic"}, "notes_on_the_results": {"notes": ["Where the gap without exact exchange is narrow or closed, as it is here, HSE06's electronic permittivity can be far off."]}, "run_times": {"this_property": ["Our DFT code, HSE06 single point (40 atoms, 3×3×3 k-mesh, spin-polarised): 6.6 min on 16 vCPUs (Intel Xeon).", "Our DFT code, HSE06 DFPT permittivity and Born charges with their ground state (40 atoms, 3×3×3 k-mesh, spin-polarised): 25 min on 32 vCPUs (Intel Xeon).", "Together these used 15 vCPU-hours."]}}